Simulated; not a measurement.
{"material": "amorphous SiO₂/largely crystalline HfO₂ with an oxide layer of 75% Ac and 25% Eu", "family": "dipole layers between amorphous silica and largely crystalline hafnia", "design": {"dopant": "Eu", "codopant": "Ac", "share": 75}, "added_cations_1e14_per_cm2": {"Ac": 5.44, "Eu": 1.81}, "method": "Learned potentials made this structure. NEP89 quenched the two films, and PET-MAD relaxed them, and then, with every mass set to 25 u, melted the middle of the stack at 5000 K, held it at 3200 K for 4.5 ps, cooled it to 1400 K in 9 ps and then to 100 K, and relaxed it. r²SCAN in VASP at 420 eV (PAW, Γ point, dipole correction) then relaxed it for up to 12 steps, towards 0.12 eV/Å. Atoms tagged 0 stayed where the potentials put them, and those tagged 2 moved as one body. A threshold shift is the vacuum step of a blank, which is the same stack with a layer of HfO₂, less this stack's. The learned potential is poor for open 4f shells, so it melted Y in place of Eu, and only the DFT relaxation tells the two apart. There Eu is trivalent, with its 4f electrons held in the core, so their levels are left out of the gap. Our DFT code has no PAW file of Eu, Gd or Yb with 4f in the core, so VASP calculated these cells. The undoped ones are our DFT code's.", "check_against_measurements": "This method missed its check: for six elements, differences between mean shifts were 0.32 V off, where 0.25 was allowed and predicting no change gives 0.44. That supports a large change's direction, and not its size. The other quantities are unchecked. No measured shift was compared for Ac. No measured shift was compared for Eu.", "limits": "There is no silicon channel, gate metal or fixed charge, and the layer was put at the interface by hand. The potentials have no explicit long-range electrostatics. PET-MAD's energies favour large dipoles more than r²SCAN's do, so it probably exaggerates differences between layers. The slab's free faces can set its gap. The melt's height is fixed by an assumed volume for each oxide, which the added thickness mostly repeats.", "note": "This is one small glass. Its step scatters from glass to glass by 0.6 to 1.2 V, depending on the layer, so only the mean of many is a prediction. A state's shares are of its weight inside VASP's PAW spheres, and another division would give other shares.", "zero_of_the_shifts": "The blank only adds HfO₂ to HfO₂, which should shift nothing, yet its vacuum step lies 0.26 ± 0.05 V from that of the stack with no layer, for an unknown cause. So the zero of these shifts is unsure by about that much, and those from the blank were mostly more negative than the measured ones.", "threshold_shift_of_all_cells_V": {"mean": -0.591, "standard_error": 0.068, "cells": 127, "mean_from_the_stack_with_no_layer": -0.326}, "r2SCAN": {"vacuum_step_hafnia_less_silica_eV": -1.404, "slab_gap_eV": 3.976, "highest_filled_state_shares": {"O": 0.88, "Si": 0.0, "Hf": 0.03, "Ac": 0.06, "Eu": 0.03}, "lowest_empty_state_shares": {"O": 0.14, "Si": 0.0, "Hf": 0.86, "Ac": 0.0, "Eu": 0.0}, "threshold_shift_V": 0.302, "largest_force_left_eV_per_angstrom": 0.294, "dopants": {"Ac": {"effective_coordination_number": 5.04, "oxygen_bond_angstrom": 2.515, "share_of_its_oxygens_on_Si": 0.57, "share_of_its_oxygens_on_Hf": 0.29}, "Eu": {"effective_coordination_number": 4.58, "oxygen_bond_angstrom": 2.23, "share_of_its_oxygens_on_Si": 0.38, "share_of_its_oxygens_on_Hf": 0.38}}, "Si_O_Si_bridges": 42, "oxygens_on_one_Si": 12, "O_O_bonds": 0}, "structure_from_the_learned_potentials": {"cell_angstrom": [10.5, 10.5, 30.0], "elements": "O Si O Si O O Si Si O Si O Si O O O O Si O O O O Si Si O O O Si O O O O O Si O O O O Si O O O O Si O O Si Si Si O O O Si O O Si O O O O O O Si Si O O O O O Si Si Si Si O O O O O Hf O Hf O Hf O O O O Hf O O O Hf O O O Hf Hf O O O O O Hf O O O Hf O O O O O Hf Hf Hf Hf Hf Hf O O Hf O O O O Hf Hf O Hf O O Hf O Hf O O O O Hf Hf Hf O O O O O O O Ac O Ac O O Ac Ac O Eu O O O O Eu Ac Ac O", "tags": "11000111100000111010100001100110101010001001010000001100100111111111110012121112111122121221121111122122122212211212212221221212222211112212121111111111111111111111", "positions_angstrom": [[0.212, 1.888, 12.33], [6.849, 2.193, 11.244], [5.775, 4.204, 5.664], [0.482, 7.724, 6.307], [7.397, 4.171, 7.674], [3.072, 3.92, 10.107], [5.676, 10.144, 11.06], [0.801, 9.238, 12.321], [10.041, 6.151, 15.778], [7.151, 4.893, 6.227], [1.87, 5.605, 8.542], [2.647, 4.184, 8.553], [4.549, 8.046, 6.565], [10.038, 4.964, 7.538], [6.832, 2.671, 9.728], [5.179, 5.665, 10.87], [6.364, 6.293, 9.878], [0.224, 9.252, 5.762], [7.257, 7.715, 10.006], [6.677, 8.81, 7.678], [6.808, 3.394, 12.3], [1.114, 0.074, 6.215], [10.056, 5.0, 5.907], [2.691, 8.866, 8.468], [0.391, 0.531, 7.583], [2.284, 10.127, 17.01], [3.848, 4.724, 11.297], [0.072, 7.45, 7.882], [1.223, 1.496, 5.434], [10.148, 6.015, 10.033], [4.251, 3.607, 12.401], [8.544, 4.627, 5.403], [2.944, 9.09, 10.108], [0.797, 4.043, 5.427], [1.506, 7.812, 12.792], [3.434, 2.932, 5.718], [6.835, 10.235, 9.888], [5.918, 7.465, 7.196], [4.088, 4.281, 7.817], [10.306, 6.548, 5.425], [6.119, 9.153, 12.228], [8.363, 1.619, 7.768], [0.286, 5.98, 8.563], [7.578, 5.267, 10.152], [2.669, 10.062, 6.268], [1.158, 5.996, 15.993], [9.507, 0.617, 8.391], [7.537, 9.067, 9.023], [5.611, 6.534, 8.488], [2.092, 7.518, 6.255], [8.942, 9.605, 8.495], [4.738, 3.371, 6.621], [9.584, 3.685, 10.866], [10.076, 1.296, 9.736], [7.131, 2.637, 8.158], [1.788, 3.089, 7.68], [8.955, 5.705, 12.418], [5.706, 2.26, 7.391], [6.842, 6.506, 6.259], [1.898, 7.456, 15.928], [5.692, 1.168, 11.651], [9.769, 2.078, 11.075], [2.995, 7.209, 12.462], [4.254, 10.032, 10.28], [2.751, 5.625, 12.077], [8.292, 1.481, 11.537], [1.664, 9.685, 10.958], [3.371, 7.768, 10.95], [5.56, 3.577, 13.362], [9.014, 5.224, 10.885], [1.808, 2.898, 6.043], [3.081, 8.616, 6.903], [10.046, 3.661, 17.452], [2.054, 9.114, 24.593], [8.742, 2.707, 20.14], [5.555, 9.112, 24.589], [5.724, 7.977, 20.493], [0.203, 6.911, 20.451], [8.96, 8.075, 20.696], [3.805, 2.715, 24.155], [6.773, 6.479, 15.864], [3.984, 1.714, 20.452], [5.514, 0.258, 20.926], [5.164, 9.049, 17.111], [3.808, 4.184, 22.764], [7.307, 4.183, 22.774], [5.35, 4.279, 19.002], [2.063, 6.671, 24.538], [3.493, 8.585, 19.479], [0.304, 4.187, 22.777], [7.304, 2.71, 24.16], [4.404, 6.002, 18.563], [5.77, 2.769, 20.341], [9.054, 6.67, 24.545], [3.936, 6.826, 20.389], [0.098, 1.739, 20.506], [4.09, 0.552, 18.818], [7.488, 8.11, 18.652], [2.068, 6.066, 20.794], [2.058, 3.863, 24.585], [7.309, 1.458, 22.574], [5.599, 9.375, 19.004], [3.813, 6.713, 22.579], [0.297, 1.461, 22.579], [0.223, 0.61, 18.912], [5.557, 5.302, 23.062], [0.302, 9.433, 22.78], [7.308, 6.711, 22.583], [7.328, 5.106, 18.836], [3.803, 9.432, 22.773], [9.053, 3.862, 24.593], [9.272, 4.414, 19.107], [1.591, 3.587, 17.946], [3.806, 7.964, 24.166], [2.104, 9.99, 18.959], [0.304, 7.966, 24.173], [9.055, 5.303, 23.069], [2.098, 0.75, 20.743], [5.556, 1.419, 24.525], [7.305, 7.963, 24.169], [3.804, 1.458, 22.574], [9.063, 0.291, 20.941], [7.307, 9.43, 22.775], [5.556, 6.668, 24.539], [9.173, 9.49, 19.188], [0.303, 2.715, 24.163], [5.538, 5.472, 20.879], [5.556, 0.046, 23.056], [0.307, 6.713, 22.588], [9.053, 9.114, 24.597], [2.053, 0.05, 23.062], [5.552, 3.861, 24.586], [7.38, 6.791, 20.332], [2.386, 2.472, 16.595], [9.92, 6.291, 18.724], [9.083, 5.478, 20.973], [2.053, 1.423, 24.53], [9.053, 0.05, 23.063], [7.26, 1.408, 20.505], [2.058, 5.303, 23.063], [0.672, 3.519, 19.824], [9.051, 1.42, 24.536], [7.313, 0.156, 18.936], [5.696, 3.233, 17.343], [1.761, 5.023, 14.869], [1.788, 5.432, 17.408], [9.724, 9.264, 12.037], [4.38, 6.997, 16.142], [5.591, 2.46, 14.538], [7.05, 7.244, 13.289], [0.704, 8.671, 19.618], [0.862, 10.102, 13.77], [0.17, 4.048, 13.517], [4.287, 1.318, 16.375], [3.421, 3.285, 19.261], [0.827, 9.253, 15.774], [5.925, 4.98, 14.065], [8.351, 8.67, 14.736], [4.09, 7.396, 13.632], [9.705, 9.222, 17.258], [8.475, 7.498, 16.659], [7.445, 4.004, 15.834], [8.873, 0.299, 13.665], [8.999, 2.775, 14.558]]}, "structure_after_r2SCAN": {"cell_angstrom": [10.5, 10.5, 30.0], "elements": "O Si O Si O O Si Si O Si O Si O O O O Si O O O O Si Si O O O Si O O O O O Si O O O O Si O O O O Si O O Si Si Si O O O Si O O Si O O O O O O Si Si O O O O O Si Si Si Si O O O O O Hf O Hf O Hf O O O O Hf O O O Hf O O O Hf Hf O O O O O Hf O O O Hf O O O O O Hf Hf Hf Hf Hf Hf O O Hf O O O O Hf Hf O Hf O O Hf O Hf O O O O Hf Hf Hf O O O O O O O Ac O Ac O O Ac Ac O Eu O O O O Eu Ac Ac O", "tags": "11000111100000111010100001100110101010001001010000001100100111111111110012121112111122121221121111122122122212211212212221221212222211112212121111111111111111111111", "positions_angstrom": [[0.28, 2.036, 12.238], [6.857, 2.309, 11.275], [5.775, 4.204, 5.664], [0.482, 7.724, 6.307], [7.397, 4.171, 7.674], [3.062, 3.903, 10.111], [5.711, 10.224, 11.071], [0.801, 9.281, 12.248], [10.354, 6.147, 15.779], [7.151, 4.893, 6.227], [1.87, 5.605, 8.542], [2.647, 4.184, 8.553], [4.549, 8.046, 6.565], [10.038, 4.964, 7.538], [6.874, 2.706, 9.729], [5.14, 5.661, 10.828], [6.338, 6.313, 9.9], [0.224, 9.252, 5.762], [7.237, 7.743, 10.029], [6.677, 8.81, 7.678], [6.783, 3.575, 12.257], [1.114, 0.074, 6.215], [10.056, 5.0, 5.907], [2.691, 8.866, 8.468], [0.391, 0.531, 7.583], [2.755, 10.194, 16.96], [3.845, 4.737, 11.289], [0.072, 7.45, 7.882], [1.223, 1.496, 5.434], [10.143, 6.062, 10.021], [4.255, 3.677, 12.448], [8.544, 4.627, 5.403], [2.956, 9.122, 10.083], [0.797, 4.043, 5.427], [1.434, 7.811, 12.684], [3.434, 2.932, 5.718], [6.848, 10.262, 9.868], [5.918, 7.465, 7.196], [4.088, 4.281, 7.817], [10.306, 6.548, 5.425], [6.215, 9.299, 12.275], [8.363, 1.619, 7.768], [0.286, 5.98, 8.563], [7.576, 5.316, 10.152], [2.669, 10.062, 6.268], [1.491, 6.081, 15.942], [9.507, 0.617, 8.391], [7.537, 9.067, 9.023], [5.611, 6.534, 8.488], [2.092, 7.518, 6.255], [8.942, 9.605, 8.495], [4.738, 3.371, 6.621], [9.58, 3.702, 10.649], [10.039, 1.243, 9.764], [7.131, 2.637, 8.158], [1.788, 3.089, 7.68], [9.074, 5.665, 12.383], [5.706, 2.26, 7.391], [6.842, 6.506, 6.259], [2.122, 7.583, 15.82], [5.678, 1.278, 11.595], [9.766, 2.143, 11.03], [2.951, 7.253, 12.392], [4.281, 10.037, 10.301], [2.714, 5.65, 12.023], [8.304, 1.612, 11.62], [1.639, 9.699, 10.87], [3.347, 7.767, 10.879], [5.59, 3.721, 13.4], [9.022, 5.215, 10.841], [1.808, 2.898, 6.043], [3.081, 8.616, 6.903], [10.614, 3.831, 17.495], [2.567, 9.454, 24.537], [9.246, 2.941, 20.036], [6.067, 9.452, 24.533], [6.202, 8.221, 20.464], [0.725, 7.164, 20.396], [9.471, 8.31, 20.653], [4.318, 3.055, 24.099], [7.221, 6.842, 15.509], [4.491, 1.968, 20.39], [6.024, 0.541, 20.9], [5.662, 9.286, 17.071], [4.32, 4.524, 22.708], [7.82, 4.523, 22.717], [5.856, 4.532, 18.942], [2.576, 7.011, 24.482], [3.988, 8.822, 19.447], [0.817, 4.527, 22.721], [7.817, 3.05, 24.104], [4.905, 6.244, 18.503], [6.292, 3.013, 20.244], [9.567, 7.01, 24.489], [4.438, 7.071, 20.301], [0.606, 1.987, 20.444], [4.565, 0.768, 18.802], [7.95, 8.354, 18.676], [2.582, 6.318, 20.796], [2.571, 4.203, 24.529], [7.821, 1.798, 22.518], [6.078, 9.59, 18.947], [4.326, 7.052, 22.523], [0.81, 1.801, 22.523], [0.739, 0.844, 18.873], [6.07, 5.642, 23.005], [0.815, 9.773, 22.723], [7.82, 7.051, 22.526], [7.844, 5.407, 18.774], [4.316, 9.772, 22.716], [9.565, 4.202, 24.537], [9.782, 4.655, 19.052], [2.116, 3.79, 17.964], [4.319, 8.304, 24.11], [2.597, 10.21, 18.9], [0.817, 8.306, 24.117], [9.567, 5.643, 23.013], [2.604, 1.016, 20.707], [6.069, 1.759, 24.469], [7.818, 8.303, 24.113], [4.316, 1.798, 22.517], [9.566, 0.569, 20.914], [7.82, 9.77, 22.719], [6.069, 7.008, 24.483], [9.662, 9.739, 19.19], [0.816, 3.055, 24.107], [6.056, 5.74, 20.84], [6.068, 0.386, 23.0], [0.82, 7.053, 22.531], [9.565, 9.454, 24.541], [2.566, 0.39, 23.006], [6.065, 4.2, 24.53], [7.866, 7.045, 20.3], [2.834, 2.524, 16.74], [10.511, 6.5, 18.678], [9.579, 5.749, 20.923], [2.566, 1.763, 24.474], [9.566, 0.39, 23.007], [7.766, 1.666, 20.442], [2.57, 5.643, 23.007], [1.19, 3.771, 19.847], [9.564, 1.76, 24.48], [7.805, 0.392, 18.909], [6.161, 3.508, 17.291], [2.102, 5.133, 14.795], [2.315, 5.59, 17.285], [9.697, 9.235, 12.055], [4.708, 7.067, 15.83], [5.837, 2.525, 14.47], [7.843, 7.764, 13.134], [1.219, 8.924, 19.634], [1.043, 10.24, 13.569], [0.552, 4.276, 13.354], [4.75, 1.367, 16.365], [3.95, 3.554, 19.261], [1.152, 9.444, 15.669], [5.811, 5.112, 14.185], [9.043, 9.023, 14.869], [4.0, 7.549, 13.548], [10.188, 9.394, 17.342], [8.881, 7.67, 16.685], [7.736, 4.327, 15.63], [9.206, 0.723, 13.799], [9.371, 3.017, 14.552]]}, "run_times": ["melt and quench of 2 cells with the learned potential PET-MAD, 64 runs (164 atoms): 3,180 to 7,196 s each on 4 vCPUs (AMD EPYC).", "r²SCAN relaxation in VASP, 128 runs (164 atoms): 1,221 to 12,076 s each on 16 vCPUs (AMD EPYC, Intel Xeon).", "HSE06 single point in VASP, 4 runs (164 atoms): 1,514 to 2,201 s each on 16 vCPUs (AMD EPYC)."]}